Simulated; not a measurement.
{"material": "amorphous SiO₂/largely crystalline HfO₂ with an oxide layer of 75% Eu and 25% Rb", "family": "dipole layers between amorphous silica and largely crystalline hafnia", "design": {"dopant": "Rb", "codopant": "Eu", "share": 75}, "added_cations_1e14_per_cm2": {"Eu": 5.44, "Rb": 1.81}, "method": "Learned potentials made this structure. NEP89 quenched the two films, and PET-MAD relaxed them, and then, with every mass set to 25 u, melted the middle of the stack at 5000 K, held it at 3200 K for 4.5 ps, cooled it to 1400 K in 9 ps and then to 100 K, and relaxed it. r²SCAN in VASP at 420 eV (PAW, Γ point, dipole correction) then relaxed it for up to 12 steps, towards 0.12 eV/Å. Atoms tagged 0 stayed where the potentials put them, and those tagged 2 moved as one body. A threshold shift is the vacuum step of a blank, which is the same stack with a layer of HfO₂, less this stack's. The learned potential is poor for open 4f shells, so it melted Y in place of Eu, and only the DFT relaxation tells the two apart. There Eu is trivalent, with its 4f electrons held in the core, so their levels are left out of the gap. Our DFT code has no PAW file of Eu, Gd or Yb with 4f in the core, so VASP calculated these cells. The undoped ones are our DFT code's.", "check_against_measurements": "This method missed its check: for six elements, differences between mean shifts were 0.32 V off, where 0.25 was allowed and predicting no change gives 0.44. That supports a large change's direction, and not its size. The other quantities are unchecked. No measured shift was compared for Eu. No measured shift was compared for Rb.", "limits": "There is no silicon channel, gate metal or fixed charge, and the layer was put at the interface by hand. The potentials have no explicit long-range electrostatics. PET-MAD's energies favour large dipoles more than r²SCAN's do, so it probably exaggerates differences between layers. The slab's free faces can set its gap. The melt's height is fixed by an assumed volume for each oxide, which the added thickness mostly repeats.", "note": "This is one small glass. Its step scatters from glass to glass by 0.6 to 1.2 V, depending on the layer, so only the mean of many is a prediction. A state's shares are of its weight inside VASP's PAW spheres, and another division would give other shares.", "zero_of_the_shifts": "The blank only adds HfO₂ to HfO₂, which should shift nothing, yet its vacuum step lies 0.26 ± 0.05 V from that of the stack with no layer, for an unknown cause. So the zero of these shifts is unsure by about that much, and those from the blank were mostly more negative than the measured ones.", "threshold_shift_of_all_cells_V": {"mean": -0.809, "standard_error": 0.083, "cells": 127, "mean_from_the_stack_with_no_layer": -0.547}, "r2SCAN": {"vacuum_step_hafnia_less_silica_eV": -0.94, "slab_gap_eV": 3.128, "highest_filled_state_shares": {"O": 0.88, "Si": 0.0, "Hf": 0.05, "Rb": 0.0, "Eu": 0.07}, "lowest_empty_state_shares": {"O": 0.24, "Si": 0.0, "Hf": 0.76, "Rb": 0.0, "Eu": 0.0}, "threshold_shift_V": -0.653, "largest_force_left_eV_per_angstrom": 0.105, "dopants": {"Eu": {"effective_coordination_number": 5.28, "oxygen_bond_angstrom": 2.311, "share_of_its_oxygens_on_Si": 0.23, "share_of_its_oxygens_on_Hf": 0.77}, "Rb": {"effective_coordination_number": 4.87, "oxygen_bond_angstrom": 2.922, "share_of_its_oxygens_on_Si": 0.6, "share_of_its_oxygens_on_Hf": 0.3}}, "Si_O_Si_bridges": 44, "oxygens_on_one_Si": 8, "O_O_bonds": 0}, "structure_from_the_learned_potentials": {"cell_angstrom": [10.5, 10.5, 29.0], "elements": "O O O Si O O Si O O Si Si Si O O Si Si O Si O Si O Si Si Si O O Si O Si O O O Si Si O O Si O O Si O O Si O O O O O O O O O O Si O Si Si O O Si O O O O O O O O Si O O O O O O O Hf Hf Hf Hf Hf Hf O Hf O Hf O O O O Hf O Hf O O O Hf O O Hf O O O O O O Hf Hf O O O O Hf Hf O O O O O O O O O O Hf O O O O O Hf Hf Hf Hf O Hf O Hf O O O O O Hf O O Rb O O O O Rb Eu Eu O Eu O O Eu O Eu Eu", "tags": "100100001000001110111101111100100010100001000010111100110001100001110101211222212111111212221122221122111111212121212111212221212211222212121221111111111111111111", "positions_angstrom": [[9.693, 0.118, 16.474], [1.394, 6.51, 7.265], [8.62, 4.161, 5.008], [0.594, 6.569, 10.852], [8.257, 10.079, 8.547], [5.277, 7.773, 5.479], [3.845, 8.242, 6.047], [9.301, 0.424, 6.446], [4.701, 8.372, 9.913], [4.896, 7.31, 8.758], [1.675, 0.043, 8.633], [8.517, 4.153, 8.135], [9.757, 8.275, 7.179], [2.667, 0.768, 7.596], [7.485, 10.138, 10.004], [7.253, 2.4, 10.8], [5.836, 10.476, 10.051], [6.628, 7.547, 6.333], [4.456, 5.969, 9.578], [4.321, 9.845, 10.408], [4.191, 2.293, 9.935], [8.68, 7.847, 11.887], [4.367, 3.67, 6.05], [4.231, 8.321, 13.022], [7.964, 8.769, 10.719], [10.382, 5.13, 11.181], [8.762, 4.985, 10.984], [8.528, 8.397, 16.007], [2.022, 5.938, 5.882], [6.277, 7.185, 7.9], [8.301, 8.388, 13.297], [3.202, 4.806, 5.916], [3.911, 0.792, 6.585], [8.727, 9.536, 7.097], [6.601, 2.649, 9.311], [3.847, 7.892, 7.651], [8.296, 9.859, 16.629], [3.892, 2.138, 5.627], [4.679, 3.568, 7.64], [0.535, 7.675, 7.985], [0.061, 2.708, 6.176], [8.3, 3.496, 11.394], [7.195, 4.681, 5.678], [7.486, 8.92, 6.265], [1.434, 8.998, 8.229], [0.747, 5.16, 5.165], [10.343, 7.712, 11.747], [3.81, 9.864, 5.805], [0.139, 7.003, 9.374], [8.015, 0.962, 10.81], [2.949, 8.268, 13.959], [3.78, 1.955, 12.739], [7.202, 4.192, 7.216], [10.064, 4.243, 5.827], [8.111, 6.283, 11.704], [3.784, 5.907, 11.081], [5.148, 2.332, 8.568], [7.341, 6.294, 5.617], [0.371, 0.977, 8.432], [4.399, 2.768, 11.53], [2.8, 10.364, 9.913], [2.702, 7.331, 5.293], [9.688, 4.899, 7.278], [8.979, 2.593, 8.252], [5.714, 4.137, 5.2], [2.188, 6.351, 11.037], [3.958, 4.368, 11.571], [8.328, 5.048, 9.434], [9.943, 1.676, 7.3], [4.457, 6.906, 12.176], [5.21, 1.019, 7.581], [4.162, 9.644, 12.009], [9.777, 0.852, 23.992], [1.679, 0.845, 17.605], [9.183, 2.811, 15.329], [1.028, 3.246, 21.977], [2.78, 4.663, 22.458], [1.028, 2.0, 23.564], [8.033, 7.245, 23.568], [5.672, 4.732, 16.351], [6.28, 4.664, 22.457], [8.899, 1.955, 20.402], [2.659, 3.497, 18.235], [7.955, 5.424, 19.303], [3.4, 7.064, 19.333], [1.089, 10.494, 19.241], [6.343, 9.814, 20.3], [8.039, 8.494, 21.985], [10.166, 5.793, 15.39], [1.029, 5.773, 22.177], [9.78, 9.909, 22.47], [1.031, 8.495, 21.984], [0.981, 3.793, 19.293], [2.757, 4.465, 20.425], [9.783, 8.541, 23.947], [2.779, 8.543, 23.94], [8.029, 1.998, 23.562], [2.777, 3.296, 23.933], [1.106, 5.72, 18.539], [4.533, 3.63, 19.68], [9.778, 3.294, 23.938], [4.528, 0.525, 22.174], [0.278, 1.867, 19.699], [7.269, 5.157, 15.123], [7.948, 9.57, 18.214], [2.594, 9.715, 20.297], [4.945, 8.194, 19.771], [8.9, 4.557, 16.244], [4.531, 5.777, 22.169], [7.64, 1.675, 19.077], [6.276, 3.294, 23.928], [6.319, 4.427, 20.37], [2.777, 9.911, 22.467], [2.986, 5.696, 17.642], [2.784, 6.1, 23.986], [7.281, 4.332, 17.683], [8.031, 0.521, 22.178], [9.473, 4.137, 20.202], [5.395, 2.807, 15.605], [1.611, 2.25, 15.219], [2.778, 0.855, 23.989], [4.862, 1.892, 18.677], [1.027, 0.523, 22.179], [4.526, 3.251, 21.974], [6.278, 9.912, 22.466], [9.438, 6.924, 20.192], [6.28, 6.101, 23.985], [4.912, 9.287, 18.127], [8.035, 3.246, 21.976], [8.031, 5.774, 22.174], [0.097, 1.912, 16.351], [6.19, 0.398, 18.374], [4.527, 2.001, 23.558], [4.532, 7.247, 23.564], [9.78, 6.099, 23.99], [9.78, 4.66, 22.462], [9.578, 10.256, 20.414], [1.031, 7.246, 23.569], [6.747, 7.198, 19.63], [6.282, 8.543, 23.938], [3.575, 4.651, 16.041], [4.53, 8.499, 21.982], [6.276, 0.854, 23.987], [8.385, 8.538, 19.876], [6.909, 0.2, 16.315], [6.022, 2.504, 11.861], [1.781, 4.757, 13.889], [5.366, 6.797, 16.157], [4.057, 0.312, 15.533], [4.83, 5.009, 18.295], [10.366, 3.503, 17.577], [1.664, 0.193, 13.264], [5.51, 1.14, 14.327], [3.996, 8.584, 15.953], [5.48, 8.659, 14.017], [7.125, 7.31, 14.757], [0.329, 8.719, 18.673], [8.936, 6.178, 17.738], [1.275, 7.321, 20.051], [2.309, 7.336, 16.688], [3.338, 2.213, 16.526], [0.018, 7.357, 16.763]]}, "structure_after_r2SCAN": {"cell_angstrom": [10.5, 10.5, 29.0], "elements": "O O O Si O O Si O O Si Si Si O O Si Si O Si O Si O Si Si Si O O Si O Si O O O Si Si O O Si O O Si O O Si O O O O O O O O O O Si O Si Si O O Si O O O O O O O O Si O O O O O O O Hf Hf Hf Hf Hf Hf O Hf O Hf O O O O Hf O Hf O O O Hf O O Hf O O O O O O Hf Hf O O O O Hf Hf O O O O O O O O O O Hf O O O O O Hf Hf Hf Hf O Hf O Hf O O O O O Hf O O Rb O O O O Rb Eu Eu O Eu O O Eu O Eu Eu", "tags": "100100001000001110111101111100100010100001000010111100110001100001110101211222212111111212221122221122111111212121212111212221212211222212121221111111111111111111", "positions_angstrom": [[8.695, -0.11, 16.362], [1.394, 6.51, 7.265], [8.62, 4.161, 5.008], [0.488, 6.576, 10.87], [8.257, 10.079, 8.547], [5.277, 7.773, 5.479], [3.845, 8.242, 6.047], [9.301, 0.424, 6.446], [4.712, 8.396, 9.893], [4.896, 7.31, 8.758], [1.675, 0.043, 8.633], [8.517, 4.153, 8.135], [9.757, 8.275, 7.179], [2.667, 0.768, 7.596], [7.457, 10.154, 10.002], [7.127, 2.387, 10.858], [5.807, 10.505, 10.033], [6.628, 7.547, 6.333], [4.389, 5.993, 9.572], [4.298, 9.861, 10.385], [4.113, 2.289, 9.858], [8.52, 7.823, 11.937], [4.367, 3.67, 6.05], [3.934, 8.314, 12.935], [7.914, 8.792, 10.743], [10.252, 5.135, 11.177], [8.63, 4.984, 10.99], [7.435, 8.185, 16.035], [2.022, 5.938, 5.882], [6.277, 7.185, 7.9], [8.03, 8.281, 13.343], [3.202, 4.806, 5.916], [3.911, 0.792, 6.585], [8.727, 9.536, 7.097], [6.571, 2.658, 9.33], [3.847, 7.892, 7.651], [7.285, 9.675, 16.595], [3.892, 2.138, 5.627], [4.679, 3.568, 7.64], [0.535, 7.675, 7.985], [0.061, 2.708, 6.176], [8.146, 3.517, 11.44], [7.195, 4.681, 5.678], [7.486, 8.92, 6.265], [1.434, 8.998, 8.229], [0.747, 5.16, 5.165], [10.187, 7.675, 11.788], [3.81, 9.864, 5.805], [0.097, 7.035, 9.38], [7.959, 0.981, 10.825], [2.499, 8.182, 13.59], [3.455, 1.91, 12.549], [7.202, 4.192, 7.216], [10.064, 4.243, 5.827], [7.942, 6.27, 11.682], [3.68, 5.894, 11.063], [5.148, 2.332, 8.568], [7.341, 6.294, 5.617], [0.371, 0.977, 8.432], [4.23, 2.749, 11.46], [2.77, 10.362, 9.906], [2.702, 7.331, 5.293], [9.688, 4.899, 7.278], [8.979, 2.593, 8.252], [5.714, 4.137, 5.2], [2.084, 6.336, 11.024], [3.866, 4.358, 11.522], [8.272, 5.038, 9.425], [9.943, 1.676, 7.3], [4.381, 6.909, 12.146], [5.21, 1.019, 7.581], [4.101, 9.665, 11.978], [8.728, 0.729, 23.883], [0.633, 0.688, 17.501], [8.143, 2.542, 15.235], [-0.021, 3.122, 21.867], [1.732, 4.54, 22.348], [-0.021, 1.877, 23.455], [6.985, 7.122, 23.458], [4.688, 4.532, 16.244], [5.231, 4.541, 22.347], [7.908, 1.834, 20.329], [1.683, 3.31, 18.191], [6.917, 5.277, 19.185], [2.419, 6.961, 19.081], [0.06, 10.348, 19.142], [5.299, 9.69, 20.215], [6.99, 8.371, 21.875], [8.877, 5.68, 15.13], [-0.019, 5.65, 22.068], [8.732, 9.786, 22.361], [-0.017, 8.371, 21.874], [-0.046, 3.636, 19.111], [1.692, 4.419, 20.313], [8.735, 8.418, 23.837], [1.73, 8.42, 23.831], [6.98, 1.875, 23.453], [1.729, 3.172, 23.823], [0.104, 5.553, 18.324], [3.477, 3.515, 19.587], [8.73, 3.171, 23.828], [3.48, 0.401, 22.064], [-0.742, 1.732, 19.58], [6.27, 4.781, 14.991], [6.955, 9.464, 18.187], [1.579, 9.581, 20.195], [3.898, 8.099, 19.65], [7.863, 4.294, 16.143], [3.482, 5.654, 22.06], [6.662, 1.545, 19.016], [5.228, 3.171, 23.819], [5.267, 4.318, 20.277], [1.729, 9.788, 22.357], [1.992, 5.514, 17.492], [1.735, 5.977, 23.876], [6.272, 4.148, 17.589], [6.983, 0.398, 22.068], [8.448, 3.996, 20.074], [4.468, 2.596, 15.61], [0.611, 2.016, 15.018], [1.73, 0.731, 23.879], [3.88, 1.756, 18.662], [-0.022, 0.399, 22.07], [3.478, 3.128, 21.864], [5.23, 9.789, 22.356], [8.355, 6.797, 20.031], [5.232, 5.978, 23.875], [3.94, 9.183, 18.02], [6.986, 3.122, 21.866], [6.983, 5.651, 22.064], [-0.885, 1.666, 16.171], [5.198, 0.296, 18.321], [3.479, 1.877, 23.449], [3.484, 7.124, 23.454], [8.731, 5.976, 23.88], [8.732, 4.537, 22.352], [8.566, 10.092, 20.316], [-0.018, 7.123, 23.459], [5.682, 7.084, 19.496], [5.233, 8.42, 23.828], [2.58, 4.42, 15.934], [3.482, 8.376, 21.872], [5.228, 0.731, 23.877], [7.284, 8.396, 19.818], [5.946, 0.092, 16.314], [5.835, 2.454, 11.837], [0.799, 4.634, 13.887], [4.493, 6.545, 15.917], [3.148, 0.126, 15.326], [3.815, 4.843, 18.173], [9.44, 3.289, 17.379], [1.213, 0.162, 12.958], [4.828, 0.925, 14.299], [3.179, 8.368, 15.816], [5.013, 8.653, 14.097], [6.526, 6.954, 14.48], [-0.595, 8.575, 18.53], [7.987, 5.882, 17.631], [0.287, 7.137, 19.942], [1.365, 7.074, 16.393], [2.37, 2.0, 16.392], [-0.98, 7.174, 16.626]]}, "run_times": ["melt and quench of 2 cells with the learned potential PET-MAD, 64 runs (162 atoms): 2,958 to 5,435 s each on 4 vCPUs (AMD EPYC, Intel Xeon).", "r²SCAN relaxation in VASP, 127 runs (162 atoms): 1,085 to 6,194 s each on 16 vCPUs (AMD EPYC, Intel Xeon).", "HSE06 single point in VASP, 4 runs (162 atoms): 1,265 to 1,934 s each on 16 vCPUs (AMD EPYC, Intel Xeon)."]}